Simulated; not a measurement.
{"kind": "the pinning of a ferroelectric domain wall by a point defect", "material": "HfO₂", "phase": "the polar orthorhombic phase (Pca2₁), with its long axis a, its polar and spacer layers of oxygen stacked along b, and its polar axis c. Its non-polar parent is taken as the cubic fluorite", "condition": "on its own relaxed lattice", "wall": "180° wall on (010), with the tetragonal pattern kept and the polar layers in register", "domains": "B is A under the operation (−a,b,−c) about a cation's site of the cubic fluorite. The tetragonal pattern is the oxygen columns' alternating shift along a.", "route": "As the wall moves, each oxygen stays within its own tetrahedron of cations.", "defect": "Y in place of Hf paired with a vacancy of O, with a charge of +1", "site": "at (0, 0, 0) and (−0.25, −0.25, −0.25) of the non-polar parent's cell. The oxygen's site has 3 cation neighbours in A and 3 in B", "method": "Plane-wave PAW DFT at 0 K, with no applied field and no zero-point energy, in our DFT code, whose builds are named with the runs below. The main method is r²SCAN+rVV10, on whose forces the structures were relaxed. The periodic cell has 216 sites and two walls, and is 45 Å long. Its vectors are held at the clean cell's, midway through a step. The defect repeats every 7.3 Å along the wall, one to 53 Å², and every energy is for that area. A uniform background balances its charge, with no correction. Its images make a charged sheet, whose field can attract a wall that is more polarisable than a domain. One wall was put at 4 places, 5.0 Å apart. At each, the defect began on its own site, wherever the switching had carried that, and its diffusion wasn't searched. Deep in a domain the defect lies 13.2 Å or more from either wall. Each time DFT relaxed it, the learned potential PET-MAD then relaxed 11 shaken copies, and DFT tried the lowest other forms that it found, and those from the wall's other places, if any. PET-MAD also relaxed up to 22 starts each time with one nearby oxygen moved by about 1 Å. DFT tried up to three low forms from those, and any like forms from the other places, short of a hop, which lowered none of the structures. Switching carries one part of the defect along, and a wall that leaves it behind wasn't calculated. A wall's stated distance leaves out any slide or lean of under a fifth of a step. At its lowest place, the host's moves and any empty site count from a clean cell whose wall lies only about there, which can shift them by 0.1 Å or more. A climbing elastic band joins each place to the next. It began on the clean wall's path, and on another too where PET-MAD found a lower one from other orders of the moving rows. The values in r²SCAN, PBEsol, LDA and HSE06 are single points on the main method's structures, stretched to each one's own lattice, which tend to agree better than separate relaxations would. At this wall the LDA can favour the form halfway through a step, where it usually has no point. So its barriers, which count from a band's ends, can lie far under its highest climbs, as they did by 21 to 69% in three alloys that are rich in Zr. Our DFT code's energies are on a shifted 2×2×1 k-mesh, at a cutoff of 540 eV (510 in HSE06). Its search for lower electronic states was on for each of those points, which were closed shells, without spin.", "numerical_checks": "For 55 cases in AlN, GaN and ZnO, a cell of 1.5 or 2 times the area, with longer columns, changed 54 bindings by 0.012 eV on average (7% of their mean size, and 0.15 eV at most, though some under 0.04 eV rose by half or more), and one by 0.22 eV, or 46% (GaN's N vacancy with a charge of +3, which took another form in the wider cell). But the barrier through the defect, less the clean wall's, fell in 46 of the 47 that have one, on average by about 100% of its mean size, and in nine enough to change its sign. For three defects in PbTiO₃, at 2.25 times the area, those two changes were 27% and 87%. For six at HfO₂'s Pbca wall, at twice the area, they were 7% and 104%, and for a charged vacancy the second changed sign. At another of HfO₂'s (010) walls three bindings fell by 8 to 38%, most for a charged vacancy that had held the wall partway through a step. So barriers, and such bindings, hold only for the cell that is named. Other walls of fluorites, and the niobates, hadn't been compared so. In 16 cases VASP's bindings on the same structures differed by 4% on average. Three times as many shaken copies changed none of 15 defects in AlN, HfO₂ and PbTiO₃ by over 1 meV, but shakes can miss a lower form altogether. Only fluorites can have had such starts, and the method says if they did. ", "lab_check": "No measured wall energy, barrier or binding energy was found for HfO₂ or ZrO₂, so these values are unchecked. Of the first twelve 180° walls calculated in Hf₀.₅Zr₀.₅O₂, the main method's lowest is the one that is locally Pbca, which is the one that has been imaged (PMC8814215). That is a weak test, since earlier calculations agree. A preprint's line scans find more La at two of HfO₂'s walls than in the domains (arXiv:2603.15041), and our mark, set beforehand, was that La paired with a vacancy binds by over 0.05 eV at more than half of the walls. It does so at four of the six that were calculated, one of them by only 0.07 eV, and the other two give no binding, since the vacancy hops. That too is weak, as it tests only a sign, and our rule for telling a hop was settled after those runs.", "doubts": ["Some of these results are doubtful; see the notes after them."], "frame": "The wall lies in the xy plane, with the domain A above it and B below, and a step moves it upwards, so that B grows. From the non-polar parent, A's cations are shifted against its anions towards +x, and B's towards −x, and at a 90° wall both towards +z as well. A row is a line of atoms along x.", "energy_deep_in_B_less_that_deep_in_A_eV": {"r²SCAN+rVV10": -0.079, "r²SCAN": -0.053, "PBEsol": -0.072, "LDA": -0.101, "HSE06": -0.067}, "clean_wall's_barrier_eV": {"r²SCAN+rVV10": 0.264, "r²SCAN": 0.282, "PBEsol": 0.234, "LDA": 0.191, "HSE06": 0.254}, "as_the_wall_passes": {"states": ["defect deep in A", "wall 8.2 Å below the pair's middle", "top of band 1", "wall 1.9 Å above the pair's middle, after a hop", "top of band 2, after a hop", "wall 3.1 Å above the pair's middle, after a hop", "top of band 3", "wall 6.9 Å above the pair's middle", "defect deep in B"], "energies_eV": {"r²SCAN+rVV10": [0.0, -0.092, -0.063, -1.891, -1.89, -2.192, -0.185, -0.189, -0.079], "r²SCAN": [0.0, -0.093, -0.065, -1.697, -1.695, -2.015, -0.168, -0.168, -0.053], "PBEsol": [0.0, -0.088, -0.061, -1.696, -1.693, -1.981, -0.174, -0.177, -0.072], "LDA": [0.0, -0.087, -0.063, -1.957, -1.955, -2.224, -0.202, -0.206, -0.101], "HSE06": [0.0, -0.098, -0.087, -1.706, -1.705, -2.003, -0.197, -0.188, -0.067]}}, "in_r²SCAN+rVV10": {"clean_wall_energy_mJ_per_m2": 420, "single_domain": {"lattice_Å": {"a": 5.231, "b": 5.018, "c": 5.043}, "change_of_polarisation_as_the_wall_passes_by_Berry_phases_µC_per_cm2": 108.0}, "deep_in_A": {"Y in place of Hf": {"distances_to_the_nearest_counter_ions_Å": [2.16, 2.21, 2.24, 2.29, 2.31, 2.31, 2.31, 3.47], "Bader_charge": 2.24}, "a vacancy of O": {"distances_of_the_nearest_counter_ions_from_the_empty_site_Å": [2.32, 2.35, 2.37, 3.22]}, "from_the_first_part_to_the_second_Å": [-1.82, -2.04, -1.71], "furthest_move_of_a_host_atom": "O, by 0.31 Å"}, "deep_in_B": {"Y in place of Hf": {"distances_to_the_nearest_counter_ions_Å": [2.11, 2.13, 2.22, 2.24, 2.28, 2.32, 3.01, 3.41], "Bader_charge": 2.22}, "a vacancy of O": {"distances_of_the_nearest_counter_ions_from_the_empty_site_Å": [2.29, 2.32, 2.34, 3.23]}, "from_the_first_part_to_the_second_Å": [-0.75, -1.91, -1.01], "furthest_move_of_a_host_atom": "Hf, by 0.29 Å"}, "at_the_lowest_of_the_wall's_places": {"note": "The defect has left its named site here."}}, "from_the_last_filled_level_to_the_first_empty_one_on_the_k-mesh_deep_in_A_deep_in_B_and_at_the_lowest_place_eV": {"about": "The charged sheet bends the bands across this cell, which can narrow these by 1 eV or more, and in a squat cell its images can widen them. So they're neither the crystal's gap nor a lone defect's level.", "r²SCAN+rVV10": [3.09, 3.01, 4.04], "HSE06": [4.12, 4.06, 5.12], "with_the_walls_and_no_defect": {"r²SCAN+rVV10": 4.94, "HSE06": 6.09}}, "structure_in_r²SCAN+rVV10": {"about": "The atoms within 3.9 Å of the first-named part of the defect at the lowest of the wall's places, in Å from it. It has hopped there, and a vacancy's centre is still its old site.", "atoms": ["Y 0.000 0.000 0.000", "O -1.365 -1.263 1.215", "O 1.302 1.206 1.411", "O 1.186 -1.572 1.271", "O -1.313 1.375 1.399", "O 1.710 -1.167 -1.169", "O 1.246 1.558 -1.319", "O -1.411 1.377 -1.359", "O -1.393 -1.582 -1.294", "Hf 2.455 -0.221 2.463", "Hf 2.379 0.093 -2.567", "Hf 2.564 2.460 0.128", "Hf -0.117 -2.503 2.553", "Hf -2.571 -0.189 2.499", "Hf -2.639 2.467 0.142", "O 0.674 -0.724 3.486", "Hf -0.039 2.685 2.449", "Hf -0.011 2.477 -2.676", "Hf 2.404 -2.764 0.142", "Hf -2.698 -0.001 -2.526", "Hf -2.479 -2.771 0.128", "Hf -0.157 -2.713 -2.559"]}, "notes_on_the_results": {"doubts": ["In 3 of the 9 states, which are marked below, an atom has entered the vacancy's cage of counter-ions or gone over halfway to its site, or lies over 1.8 Å off the clean wall's path. Their energies include that hop, so no binding, barrier or difference between the domains is given that would rest on them.", "At 1 of its places the flat wall was no minimum, and all or part of it moved with no barrier."]}, "run_times": ["r²SCAN+rVV10 relaxation of the unit cell in our DFT code, with starts or steps proposed by the learned potential PET-MAD, and its Berry phases (12 atoms): 73 s on 8 vCPUs (AMD EPYC).", "r²SCAN+rVV10 relaxations and elastic bands of a clean wall in our DFT code, with starts or steps proposed by the learned potential PET-MAD (108 atoms): 2,751 s on 8 vCPUs (AMD EPYC).", "r²SCAN+rVV10 single points in our DFT code, with a search for lower electronic states (108 atoms): 905 s on 8 vCPUs (AMD EPYC).", "r²SCAN+rVV10 relaxations and elastic bands of the clean wall in the defect's cell, in our DFT code, with starts or steps proposed by the learned potential PET-MAD (216 atoms): 2,625 s on 32 vCPUs (AMD EPYC).", "r²SCAN+rVV10 relaxations of the defect with the wall at one place, in our DFT code, with starts or steps proposed by the learned potential PET-MAD, 6 runs (215 atoms): 492 to 1,013 s each on 16 vCPUs (AMD EPYC).", "r²SCAN+rVV10 relaxations in our DFT code, where the defect's forms at the wall's places differed, from each other's, 2 runs (215 atoms): 3,180 to 3,600 s each on 16 vCPUs (AMD EPYC, Intel Xeon).", "a search by the learned potential PET-MAD for forms of the defect with one anion moved far, and r²SCAN+rVV10 relaxations in our DFT code of any low ones, 6 runs (215 atoms): 256 to 2,712 s each on 16 vCPUs (AMD EPYC, Intel Xeon).", "r²SCAN+rVV10 elastic bands of one step of the wall, in our DFT code, with starts or steps proposed by the learned potential PET-MAD, 3 runs (215 atoms): 2,097 to 5,672 s each on 16 vCPUs (AMD EPYC, Intel Xeon).", "r²SCAN+rVV10 single points in our DFT code, with a search for lower electronic states, 2 runs (215 to 216 atoms): 1,195 to 4,687 s each on 16 vCPUs (AMD EPYC, Intel Xeon).", "r²SCAN relaxation of the unit cell in our DFT code, with starts or steps proposed by the learned potential PET-MAD, and its Berry phases (12 atoms): 61 s on 8 vCPUs (AMD EPYC).", "r²SCAN single points in our DFT code, with a search for lower electronic states, 2 runs (215 to 216 atoms): 1,281 to 5,921 s each on 16 vCPUs (AMD EPYC, Intel Xeon).", "PBEsol relaxation of the unit cell in our DFT code, with starts or steps proposed by the learned potential PET-MAD, and its Berry phases (12 atoms): 63 s on 8 vCPUs (AMD EPYC).", "PBEsol single points in our DFT code, with a search for lower electronic states, 2 runs (215 to 216 atoms): 302 to 1,129 s each on 16 vCPUs (AMD EPYC, Intel Xeon).", "LDA relaxation of the unit cell in our DFT code, with starts or steps proposed by the learned potential PET-MAD, and its Berry phases (12 atoms): 55 s on 8 vCPUs (AMD EPYC).", "LDA single points in our DFT code, with a search for lower electronic states, 2 runs (215 to 216 atoms): 310 to 2,088 s each on 16 vCPUs (AMD EPYC, Intel Xeon).", "HSE06 relaxation of the unit cell in our DFT code, with starts or steps proposed by the learned potential PET-MAD (12 atoms): 63 s on 8 vCPUs (AMD EPYC).", "HSE06 single points in our DFT code, with a search for lower electronic states (216 atoms): 168 s on one H200.", "HSE06 single points in our DFT code, with a search for lower electronic states (215 atoms): 312 s on one H100."]}